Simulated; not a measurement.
{"formula": "Zn3TeSe2", "space_group": "Cc", "property": "point defect", "of": {"defect": "interstitial Se"}, "method": {"name": "HSE06 supercell at one k-point, with the atoms held where r²SCAN+rVV10 left them after a search in PBEsol, and corrected for its size", "program": "VASP 6.6.1, with our DFT code for the band gap and the permittivities, and pydefect 0.10.1 for the correction", "known_error": "This sort of defect wasn't checked systematically, but donors' levels deeper than 0.1 eV were 0.3 eV from measured ones on average, and anion vacancies' 0.5 eV."}, "notes": ["Charges from +2 to −2 were calculated, in a supercell of 48 atoms whose images lie 10.8 Å apart. There, at one mean-value k-point, away from Γ, VASP relaxed 16 defect structures with PBEsol, and then, with r²SCAN+rVV10, the best at each charge that the defect held. A relaxation stops, often at its first step in the second functional, once it is predicted to gain under 4 meV more in the first or 8 meV in the second, and that gain is counted. One that runs out of steps may have up to 50 meV left. The size correction (after Kumagai and Oba) uses a static permittivity of 9.8.", "Only its likeliest places were calculated, so a lower one may have been missed. Only the nearest neighbours are listed, so longer bonds may be left out.", "The remaining notes are on the crystal's structure and ground state.", "The gap in r²SCAN+rVV10 is typically 20 to 30% too narrow, by our tests.", "With spin–orbit coupling a gap in r²SCAN+rVV10 is usually too narrow, so it needn't be nearer the real one than the gap without."], "caution": "Some of these results are doubtful; see the notes after them.", "structure": {"cell": {"a": 7.088, "b": 12.278, "c": 7.086, "beta": 109.43}, "sites": [["Zn", "4a", 0, 0.0824, 0], ["Zn", "4a", 0.0215, 0.2409, 0.5016], ["Zn", "4a", 0.0264, 0.4066, 0.0202], ["Te", "4a", 0.3911, 0.0853, 0.1315], ["Se", "4a", 0.39, 0.2541, 0.6326], ["Se", "4a", 0.3912, 0.4172, 0.1319]], "relaxed_in": "r²SCAN+rVV10", "starting_structure": "a calculated one from the Alexandria database"}, "values": {"host_band_gap_eV": 2.27, "stable_charges": [2, 0], "further_charges_may_be_stable": true, "transition_levels": [{"charges": "+2/0", "above_valence_band_eV": 0.31, "below_conduction_band_eV": 1.96}]}, "ground_state": {"method": "r²SCAN+rVV10", "program": "our DFT code", "energy_above_hull_meV_per_atom": 14, "magnetic_order": "none"}, "notes_on_the_results": {"notes": ["VASP then ran HSE06 on five of the defect's structures and on the perfect cell, with the atoms held. Those are the states that were stable in r²SCAN or might become so, and the hybrid hasn't tested any other charge. The valence-band top is the perfect cell's highest level, moved by r²SCAN's step from its k-point to the true top, and the gap of 2.3 eV is HSE06's by our DFT code. These values leave out spin–orbit coupling, which narrows the ground state's gap by 0.16 eV.", "As the Fermi level rises through the gap, the defect's charge goes from +2 to 0. (+2/0) lies 0.31 eV above the valence-band top and 1.96 eV below the conduction-band bottom. It takes more than one electron at once, but there the charge +1 lies 0.05 eV higher, so near that a negative U isn't shown. No negative state was found to be stable in the gap (though the crossing (0/−2) lies only 0.10 eV inside the conduction band).", "Counting from the valence-band top, the study from r²SCAN+rVV10's energies, in the same gap, has (+2/+1) at 0.16 eV; (+1/0) at 0.30 eV; (0/−2) at 2.24 eV.", "At a charge of 0, it has 2 Zn at 2.33 to 2.82 Å and 1 Se at 2.41 Å, and one Se atom has moved 1.1 Å away from it. At a charge of +2, it has 1 Zn at 2.40 Å and 2 Te at 2.55 Å, and one Zn atom has moved 1.1 Å away from it.", "Not every starting structure settled in the search for a distortion that traps a hole at a charge of −2, so a lower state at a charge of −1 may have been missed."]}, "run_times": {"this_property": ["Our DFT code, r²SCAN single point (12 atoms, 36 k-points): 19 s on 4 vCPUs (Intel Xeon Platinum 8259CL).", "Our DFT code, r²SCAN single point (12 atoms, 135 k-points): 13 s on 16 vCPUs (Intel Xeon).", "Our DFT code, r²SCAN single point with band energies (12 atoms, 36 k-points, bands at 64 k-points): 9 s on 16 vCPUs (AMD EPYC).", "Our DFT code, r²SCAN single point with band energies, 2 runs (12 atoms): 10 s (36 k-points, bands at 5 k-points) and 36 s (4×4×4 k-mesh, bands at 4 k-points) on 4 vCPUs.", "Our DFT code, HSE06 single point (12 atoms, 36 k-points): 76 s on 16 vCPUs (AMD EPYC).", "Our DFT code, r²SCAN DFPT Γ-point phonons, permittivity and Born charges with their ground state (12 atoms, 60 k-points, 6×6×6 k-mesh for the density and further k-points of its own for the field's response): 10 s on one H100 GPU.", "pydefect, finite-size charge corrections, 27 runs: 2 to 5 s each on 4 vCPUs, summing to 79 s.", "Its runs, timed or not, include those on the perfect crystal, and the semilocal search for the defect's structures."]}}